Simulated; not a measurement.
{"formula": "CrMoO3", "space_group": "R-3", "property": "magnetic ordering temperature, exchange couplings and magnons", "method": {"name": "r²SCAN linear response, with a classical Monte Carlo", "program": "Our DFT code and UppASD 6.0.2"}, "notes": ["The spins are turned slightly, with all the electrons free to relax, and the energy is mapped on E = −Σ J e·e over pairs of unit vectors, so a positive J favours parallel spins.", "The magnons are from linear spin-wave theory without anisotropy.", "The response leaves out the U with which the crystal was relaxed.", "The Curie–Weiss temperature is much rougher than an ordering temperature, and can have the wrong sign where couplings compete.", "A coupling's neighbours are the number of such pairs that an atom of its first site has, on average.", "The remaining notes are on the crystal's structure and ground state.", "In r²SCAN+U, our DFT code puts Mo₂O₃, of which our lists have no measured sample, 0.2 eV per Mo below a mixture of Mo and MoO₂, with the metal at its fitted energy. VASP, whose U acts on other orbitals, puts it 0.1 eV above. So the energy of a reaction in which trivalent Mo changes its valence is unsure by a few tenths of an eV per Mo, which can bear on the energy above the hull.", "The gap in r²SCAN+U may be too narrow, but a U on Mo or W can also open a gap in a crystal that is really a metal.", "r²SCAN+U can choose the wrong magnetic order, or give one to a crystal that really has none."], "caution": "The crystal's structure or ground state is in some doubt; see the notes after the results.", "values": {"neel_temperature_K": 789, "mean_field_temperature_K": 1720, "curie_weiss_temperature_K": -810, "model_keeps_the_order": true, "magnon_bandwidth_meV": 426, "fastest_magnon_speed_km_per_s": 28, "slowest_magnon_speed_km_per_s": 15, "mean_spins_with_what_they_induce_μB": {"Cr": 2.89, "Mo": 2.15}, "chief_couplings": [{"pair": "Cr–Mo", "distance_Å": 2.76, "neighbours": 1, "spins": "opposed", "J_meV": -35.1}, {"pair": "Cr–Mo", "distance_Å": 3.58, "neighbours": 3, "spins": "opposed", "J_meV": 3.6}, {"pair": "Cr–Mo", "distance_Å": 3.78, "neighbours": 3, "spins": "parallel", "J_meV": 7.0}, {"pair": "Cr–Mo", "distance_Å": 3.82, "neighbours": 3, "spins": "parallel", "J_meV": 1.5}, {"pair": "Cr–Cr", "distance_Å": 2.96, "neighbours": 3, "spins": "opposed", "J_meV": -2.7}, {"pair": "Mo–Mo", "distance_Å": 2.97, "neighbours": 3, "spins": "opposed", "J_meV": -161.3}, {"pair": "Mo–Mo", "distance_Å": 5.09, "neighbours": 6, "spins": "parallel", "J_meV": -11.4}]}, "structure": {"cell": {"a": 5.094, "c": 14.424}, "sites": [["Cr", "6c", 0, 0, 0.1552], ["Mo", "6c", 0, 0, 0.3468], ["O", "18f", 0.0118, 0.3138, 0.7553]], "relaxed_in": "r²SCAN+U (U = 1 eV on Cr and 2.7 eV on Mo)", "starting_structure": "a calculated one from the Open Quantum Materials Database"}, "ground_state": {"method": "r²SCAN+U", "program": "our DFT code", "energy_above_hull_meV_per_atom": 2, "magnetic_order": "antiferromagnetic"}, "notes_on_the_results": {"notes": ["In this calculation it is an insulator.", "All of one atom's couplings add up to: Cr +70.0, Mo +495 meV. In such a sum each counts as positive where it favours this order. The model fades them out between 7 and 14 Å, and each sum is of the faded ones, though the chief couplings are given whole. In the model, parallel spins lie 286 meV per spin above this order, with the structure held.", "In the model this order is stable against every small turn, so no spiral, canting or other order lies lower.", "The response is on a k-mesh of 196 points, with a smearing of 0.05 eV.", "Moments on 4d and 5d elements, here Mo, often shrink when they're turned far, which this model leaves out.", "With the same couplings, quantum spins that all had one S would have mean-field and Curie–Weiss temperatures (S + 1)/S times as large as these classical ones. But the model's moments differ in size, and if the real spins do too, no such factor holds.", "For Cr, Mn, Fe and Ni, r²SCAN's couplings are usually too strong (judging by Alaei et al., arXiv:2504.15764). Classical spins order too low, which partly hides that in the temperature.", "The remaining notes are on the crystal's structure and ground state.", "A U works against bonds between atoms of Mo or W, and favours moments in their place: in our tests with r²SCAN, it removed the pairs of MoO₂'s measured structure, and took the real La₂Mo₂O₇ from 9 to 67 meV per atom above the hull. Here such atoms have moments and lie near enough to bond, so those moments, the structure and any gap may be false, and the crystal may seem more stable than it is."]}, "run_times": {"this_property": ["Our DFT code, r²SCAN single point (10 atoms, 162 k-points, spin-polarised, light settings): 13 s on 4 vCPUs (AMD EPYC).", "Our DFT code, r²SCAN single point with exchange couplings (10 atoms, 196 k-points, spin-polarised): 13 min on 4 vCPUs (Intel Xeon).", "UppASD, classical Heisenberg Monte Carlo temperature scan with the model's ground state and spin waves (4 spins and 846 couplings per cell, supercells of some thousands of spins): 3.8 min on 2 vCPUs (AMD EPYC).", "Together these used 59 vCPU-minutes."]}}